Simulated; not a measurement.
{"formula": "CePtCd", "space_group": "P-62m", "property": "surface energy and work function", "of": {"face": "(0 0 0 1)", "terminations": ["Pt2Cd3, with Ce3Pt at 2.03 Å beneath it as cut", "Ce3Pt, with Pt2Cd3 at 2.04 Å beneath it as cut"]}, "method": {"name": "r²SCAN on a slab", "program": "dft", "known_error": "In our r²SCAN tests on four faces of Fe and Ni, work functions were 0.25 to 1.0 eV too low, and Fe's mean surface energy matched measurement; other magnets' are untested."}, "notes": ["The slab was started in the crystal's magnetic order, and no other was tried at the face.", "Its f electrons can settle in other orbitals than the crystal's, which isn't checked directly. In our tests that moved a metal's surface energy by about 0.1 J/m², and made an oxide's far too high.", "The surface stress is rough: in our test on one face of a metal, it went from 0.8 to 1.9 N/m with the mesh and the thickness.", "The moments are sizes, for each element's outermost atoms, however deep those lie. Each is within a sphere whose radius is about 0.4 of its atom's shortest bond, so a change in that bond at the face changes the value by that alone.", "The cut breaks 17.6 Ce–Cd (3.33 to 3.41 Å), 11.7 Ce–Pt (3.09 Å) and 5.9 Pt–Cd (2.79 Å) bonds per nm², for the two new faces together.", "The slab's two sides differ, so its energy and stress are their means, and any pair of numbers is in the order of the terminations.", "The slab is bare and stoichiometric. A learned potential (PET-OMat) chose its cut and starting positions, from which r²SCAN relaxed it, with its middle held. A reconstruction may have been missed, and no other thickness was tried.", "The values leave out spin–orbit coupling.", "The remaining notes are on the crystal's structure and ground state.", "r²SCAN leaves the 4f electron of trivalent Ce at the Fermi level, which can make an insulator a metal. A partly filled 4f shell has several states in r²SCAN, and a calculation can end in one that is up to 0.1 eV per atom above the lowest.", "r²SCAN can give a metal moments that are too large, or that the real one lacks, and can choose the wrong order."], "caution": "Some of these results are doubtful; see the notes after them.", "structure": {"cell": {"a": 7.679, "c": 4.069}, "sites": [["Ce", "3f", 0.4088, 0, 0], ["Pt", "1a", 0, 0, 0], ["Pt", "2d", "1/3", "2/3", 0.5], ["Cd", "3g", 0.7518, 0, 0.5]], "relaxed_in": "r²SCAN", "starting_structure": "a calculated one from the Materials Project", "slab": {"atoms": 54, "thickness_A": 12.2, "surface_cell": {"a": 7.68, "b": 13.3, "gamma": 90.0}}}, "values": {"mean_surface_energy_J_per_m2": 1.17, "work_function_eV": [3.88, 3.09], "mean_tensile_surface_stress_averaged_over_directions_N_per_m": 0.5, "outer_atoms_move_out_from_slab_middle_A": [{"Pt": -0.36, "Cd": 0.09}, {"Ce": -0.14, "Pt": 0.72}], "moment_within_spheres_of_topmost_atoms_μB": [{"Ce": 0.89}, {"Ce": 1.03}], "their_moment_within_spheres_in_the_crystal_μB": [{"Ce": 1.0}, {"Ce": 1.0}]}, "ground_state": {"method": "r²SCAN", "program": "dft", "energy_above_hull_meV_per_atom": 0, "magnetic_order": "ferromagnetic", "kind_of_order_is_decided_in_this_method": false}, "notes_on_the_results": {"notes": ["Those differ slightly, which adds to the error of any difference between the runs, and can by itself fail a check.", "Relaxing forms new Ce–Pt bonds of 2.83 Å in place of severed ones.", "It moves Pt atoms by up to 1.8 Å, so the values are of a face that has rearranged, and may no longer end as it was cut.", "The remaining notes are on the crystal's structure and ground state.", "The magnetic order is undecided, since the lowest states are too close to rank with confidence."]}, "run_times": {"this_property": ["The learned potential PET-OMat, first guess at the structure, which DFT may not use (18 atoms): 11 s on 4 vCPUs (Intel Xeon).", "The learned potential PET-OMat, screening and relaxations of candidate slabs, 3 runs (at most 96 atoms): from 45 s (1 face) to 3.0 min (9 faces) on 16 vCPUs (AMD EPYC), summing to 4.8 min.", "r²SCAN relaxation in a fixed cell (72 atoms, 12 k-points, spin-polarised, cell with vacuum, 7 steps): 43 min on 32 vCPUs (Intel Xeon).", "r²SCAN relaxation in a fixed cell, 2 runs (spin-polarised, cell with vacuum): 41 min (54 atoms, 15 k-points, 7 steps) and 81 min (36 atoms, 25 k-points, 26 steps) on 16 vCPUs (Intel Xeon).", "r²SCAN single point, unfinished (72 atoms, 20 k-points, spin-polarised, cell with vacuum): 5.0 h on 32 vCPUs (Intel Xeon).", "r²SCAN relaxation in a fixed cell, with its SCF unconverged (18 atoms, 45 k-points, spin-polarised, cell with vacuum): 14 min on 16 vCPUs (Intel Xeon).", "r²SCAN relaxation in a fixed cell (18 atoms, 45 k-points, spin-polarised, cell with vacuum, 5 steps): 53 min on 32 vCPUs (Intel Xeon).", "r²SCAN single point, with its SCF unconverged, 3 runs (18 atoms, spin-polarised): from 40 min (112 k-points, cell with vacuum) to 2.5 h (640 k-points) on 16 vCPUs (Intel Xeon), summing to 5.4 h.", "r²SCAN single point, with its SCF unconverged, 2 runs (36 atoms, 280 k-points, spin-polarised): 2.4 h each on 32 vCPUs (Intel Xeon).", "r²SCAN single point, 3 runs (18 atoms, spin-polarised): from 1.7 h (112 k-points, cell with vacuum) to 3.9 h (640 k-points) on 32 vCPUs (Intel Xeon), summing to 7.5 h.", "r²SCAN single point (36 atoms, 56 k-points, spin-polarised, cell with vacuum): 37 min on 16 vCPUs (Intel Xeon).", "r²SCAN single point (54 atoms, 40 k-points, spin-polarised, cell with vacuum): 37 min on 32 vCPUs (Intel Xeon).", "r²SCAN single point, out of memory (36 atoms, 280 k-points, spin-polarised): 2 s on 32 vCPUs (Intel Xeon).", "Together these used 756 vCPU-hours.", "These runs were for 4 cuts of its faces together."]}}